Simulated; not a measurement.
{"formula": "Ag(BF4)3", "space_group": "R3c", "property": "infrared spectrum", "method": {"name": "r²SCAN, from the harmonic vibrations at Γ and the Born charges, with those charges from Berry phases, and with the electronic permittivity in HSE06", "program": "dft", "known_error": "In our tests of r²SCAN on 200 measured infrared and Raman lines of 41 crystals, half of the frequencies were within 1.6% and nine in ten within 7%, soft ones worst, but no intensity was compared with a measurement; none of those tests was on a magnet."}, "notes": ["In our tests HSE06's electronic permittivity was 5% below the measured one in MnO, and 7 to 25% below PBEsol+U's in four oxides.", "By symmetry, the optical modes are 15A1 + 31E, seen in both Raman and infrared spectra; and 16A2, seen in neither.", "Only a few kinds of bond are examined in naming a mode's motion, so it may also stretch others.", "The lines are at their harmonic, transverse frequencies, and a negative one is imaginary. Stability away from Γ wasn't calculated. Intensities are areas, averaged over directions and for a mole of the formula as it's written. A relative one has the largest as 100, and is null where symmetry forbids the line. Brackets give the direction of the field that is absorbed. Only the main shares of the kinetic energy are given.", "The remaining notes are on the crystal's structure and ground state.", "r²SCAN can choose the wrong magnetic order, or give one to a crystal that really has none."], "caution": "Some of these results are doubtful; see the notes after them.", "structure": {"cell": {"a": 7.968, "c": 23.137}, "sites": [["Ag", "6a", 0, 0, 0], ["B", "18b", 0.006, 0.2843, 0.1119], ["F", "18b", 0.0612, 0.2268, 0.4415], ["F", "18b", 0.0677, 0.5181, 0.4451], ["F", "18b", 0.0707, 0.2364, 0.0586], ["F", "18b", 0.0846, 0.2443, 0.1577]], "relaxed_in": "r²SCAN", "starting_structure": "a calculated one from the Alexandria database"}, "values": {"infrared_active_lines": 46, "strongest_line_cm-1": 656, "its_intensity_km_per_mol": 2846, "total_intensity_km_per_mol": 11280, "highest_polar_longitudinal_frequency_cm-1": 1303, "lines": [{"frequency_cm-1": -17, "symmetry": "E (⊥ c)", "relative_intensity": 0, "raman_active": true, "kinetic_energy": "F 90%", "motion": "turns BF₄ groups"}, {"frequency_cm-1": 11, "symmetry": "E (⊥ c)", "relative_intensity": 0, "raman_active": true, "kinetic_energy": "F 91%", "motion": "shifts BF₄ groups"}, {"frequency_cm-1": 58, "symmetry": "E (⊥ c)", "relative_intensity": 0, "raman_active": true, "kinetic_energy": "F 96%", "motion": "turns BF₄ groups"}, {"frequency_cm-1": 61, "symmetry": "A2", "relative_intensity": null, "raman_active": false, "kinetic_energy": "F 98%", "motion": "turns BF₄ groups"}, {"frequency_cm-1": 69, "symmetry": "A1 (∥ c)", "relative_intensity": 0, "raman_active": true, "kinetic_energy": "F 89%", "motion": "shifts BF₄ groups"}, {"frequency_cm-1": 70, "symmetry": "E (⊥ c)", "relative_intensity": 0, "raman_active": true, "kinetic_energy": "F 91%"}, {"frequency_cm-1": 80, "symmetry": "A2", "relative_intensity": null, "raman_active": false, "kinetic_energy": "F 72%, Ag 18%", "motion": "shifts BF₄ groups"}, {"frequency_cm-1": 85, "symmetry": "E (⊥ c)", "relative_intensity": 0, "raman_active": true, "kinetic_energy": "F 67%, Ag 30%"}, {"frequency_cm-1": 90, "symmetry": "A1 (∥ c)", "relative_intensity": 1, "raman_active": true, "kinetic_energy": "F 95%", "motion": "turns BF₄ groups"}, {"frequency_cm-1": 91, "symmetry": "E (⊥ c)", "relative_intensity": 0, "raman_active": true, "kinetic_energy": "F 72%, Ag 26%"}, {"frequency_cm-1": 96, "symmetry": "A2", "relative_intensity": null, "raman_active": false, "kinetic_energy": "F 89%", "motion": "shifts BF₄ groups"}, {"frequency_cm-1": 97, "symmetry": "E (⊥ c)", "relative_intensity": 0, "raman_active": true, "kinetic_energy": "F 85%", "motion": "shifts BF₄ groups"}, {"frequency_cm-1": 100, "symmetry": "A1 (∥ c)", "relative_intensity": 2, "raman_active": true, "kinetic_energy": "F 84%", "motion": "turns BF₄ groups"}, {"frequency_cm-1": 108, "symmetry": "E (⊥ c)", "relative_intensity": 0, "raman_active": true, "kinetic_energy": "F 94%", "motion": "turns BF₄ groups"}, {"frequency_cm-1": 113, "symmetry": "E (⊥ c)", "relative_intensity": 0, "raman_active": true, "kinetic_energy": "F 84%", "motion": "shifts BF₄ groups"}, {"frequency_cm-1": 115, "symmetry": "A1 (∥ c)", "relative_intensity": 0, "raman_active": true, "kinetic_energy": "F 72%, Ag 19%", "motion": "shifts BF₄ groups"}, {"frequency_cm-1": 116, "symmetry": "A2", "relative_intensity": null, "raman_active": false, "kinetic_energy": "F 83%", "motion": "turns BF₄ groups"}, {"frequency_cm-1": 131, "symmetry": "A2", "relative_intensity": null, "raman_active": false, "kinetic_energy": "F 90%", "motion": "turns BF₄ groups"}, {"frequency_cm-1": 140, "symmetry": "E (⊥ c)", "relative_intensity": 0, "raman_active": true, "kinetic_energy": "F 95%", "motion": "turns BF₄ groups"}, {"frequency_cm-1": 148, "symmetry": "A1 (∥ c)", "relative_intensity": 0, "raman_active": true, "kinetic_energy": "F 99%", "motion": "turns BF₄ groups"}, {"frequency_cm-1": 197, "symmetry": "E (⊥ c)", "relative_intensity": 1, "raman_active": true, "kinetic_energy": "F 61%, Ag 37%"}, {"frequency_cm-1": 205, "symmetry": "A2", "relative_intensity": null, "raman_active": false, "kinetic_energy": "F 55%, Ag 42%"}, {"frequency_cm-1": 219, "symmetry": "E (⊥ c)", "relative_intensity": 0, "raman_active": true, "kinetic_energy": "F 82%"}, {"frequency_cm-1": 240, "symmetry": "A2", "relative_intensity": null, "raman_active": false, "kinetic_energy": "F 85%"}, {"frequency_cm-1": 246, "symmetry": "A1 (∥ c)", "relative_intensity": 12, "raman_active": true, "kinetic_energy": "F 76%, Ag 22%"}, {"frequency_cm-1": 252, "symmetry": "E (⊥ c)", "relative_intensity": 15, "raman_active": true, "kinetic_energy": "F 72%, Ag 24%"}, {"frequency_cm-1": 309, "symmetry": "E (⊥ c)", "relative_intensity": 0, "raman_active": true, "kinetic_energy": "F 99%", "motion": "bends BF₄ groups"}, {"frequency_cm-1": 317, "symmetry": "A2", "relative_intensity": null, "raman_active": false, "kinetic_energy": "F 99%", "motion": "bends BF₄ groups"}, {"frequency_cm-1": 319, "symmetry": "E (⊥ c)", "relative_intensity": 2, "raman_active": true, "kinetic_energy": "F 95%", "motion": "bends BF₄ groups"}, {"frequency_cm-1": 331, "symmetry": "A1 (∥ c)", "relative_intensity": 3, "raman_active": true, "kinetic_energy": "F 92%", "motion": "bends BF₄ groups"}, {"frequency_cm-1": 372, "symmetry": "E (⊥ c)", "relative_intensity": 3, "raman_active": true, "kinetic_energy": "F 97%", "motion": "bends BF₄ groups"}, {"frequency_cm-1": 383, "symmetry": "A1 (∥ c)", "relative_intensity": 3, "raman_active": true, "kinetic_energy": "F 96%", "motion": "bends BF₄ groups"}, {"frequency_cm-1": 388, "symmetry": "A2", "relative_intensity": null, "raman_active": false, "kinetic_energy": "F 93%", "motion": "bends BF₄ groups"}, {"frequency_cm-1": 388, "symmetry": "E (⊥ c)", "relative_intensity": 0, "raman_active": true, "kinetic_energy": "F 96%", "motion": "bends BF₄ groups"}, {"frequency_cm-1": 469, "symmetry": "E (⊥ c)", "relative_intensity": 0, "raman_active": true, "kinetic_energy": "F 92%", "motion": "bends BF₄ groups"}, {"frequency_cm-1": 477, "symmetry": "E (⊥ c)", "relative_intensity": 4, "raman_active": true, "kinetic_energy": "F 95%", "motion": "bends BF₄ groups"}, {"frequency_cm-1": 483, "symmetry": "A2", "relative_intensity": null, "raman_active": false, "kinetic_energy": "F 91%", "motion": "bends BF₄ groups"}, {"frequency_cm-1": 485, "symmetry": "A1 (∥ c)", "relative_intensity": 8, "raman_active": true, "kinetic_energy": "F 98%", "motion": "bends BF₄ groups"}, {"frequency_cm-1": 495, "symmetry": "A1 (∥ c)", "relative_intensity": 0, "raman_active": true, "kinetic_energy": "F 90%", "motion": "bends BF₄ groups"}, {"frequency_cm-1": 501, "symmetry": "E (⊥ c)", "relative_intensity": 3, "raman_active": true, "kinetic_energy": "F 94%", "motion": "bends BF₄ groups"}, {"frequency_cm-1": 506, "symmetry": "A2", "relative_intensity": null, "raman_active": false, "kinetic_energy": "F 97%", "motion": "bends BF₄ groups"}, {"frequency_cm-1": 509, "symmetry": "E (⊥ c)", "relative_intensity": 2, "raman_active": true, "kinetic_energy": "F 95%", "motion": "bends BF₄ groups"}, {"frequency_cm-1": 517, "symmetry": "E (⊥ c)", "relative_intensity": 2, "raman_active": true, "kinetic_energy": "F 91%", "motion": "bends BF₄ groups"}, {"frequency_cm-1": 527, "symmetry": "A1 (∥ c)", "relative_intensity": 0, "raman_active": true, "kinetic_energy": "F 91%", "motion": "bends BF₄ groups"}, {"frequency_cm-1": 532, "symmetry": "E (⊥ c)", "relative_intensity": 0, "raman_active": true, "kinetic_energy": "F 90%", "motion": "bends BF₄ groups"}, {"frequency_cm-1": 537, "symmetry": "A2", "relative_intensity": null, "raman_active": false, "kinetic_energy": "F 89%", "motion": "bends BF₄ groups"}, {"frequency_cm-1": 656, "symmetry": "E (⊥ c)", "relative_intensity": 100, "raman_active": true, "kinetic_energy": "B 81%, F 18%", "motion": "stretches B–F antisymmetrically"}, {"frequency_cm-1": 670, "symmetry": "E (⊥ c)", "relative_intensity": 17, "raman_active": true, "kinetic_energy": "B 57%, F 43%", "motion": "stretches B–F"}, {"frequency_cm-1": 685, "symmetry": "A1 (∥ c)", "relative_intensity": 53, "raman_active": true, "kinetic_energy": "B 84%", "motion": "stretches B–F antisymmetrically"}, {"frequency_cm-1": 689, "symmetry": "A2", "relative_intensity": null, "raman_active": false, "kinetic_energy": "F 67%, B 33%", "motion": "stretches B–F"}, {"frequency_cm-1": 696, "symmetry": "A1 (∥ c)", "relative_intensity": 47, "raman_active": true, "kinetic_energy": "F 75%, B 25%", "motion": "stretches B–F"}, {"frequency_cm-1": 703, "symmetry": "E (⊥ c)", "relative_intensity": 39, "raman_active": true, "kinetic_energy": "F 73%, B 27%", "motion": "stretches B–F"}, {"frequency_cm-1": 724, "symmetry": "E (⊥ c)", "relative_intensity": 2, "raman_active": true, "kinetic_energy": "B 53%, F 47%", "motion": "stretches B–F antisymmetrically"}, {"frequency_cm-1": 820, "symmetry": "A2", "relative_intensity": null, "raman_active": false, "kinetic_energy": "B 69%, F 31%", "motion": "stretches B–F antisymmetrically"}, {"frequency_cm-1": 1019, "symmetry": "E (⊥ c)", "relative_intensity": 2, "raman_active": true, "kinetic_energy": "B 58%, F 42%", "motion": "stretches B–F antisymmetrically"}, {"frequency_cm-1": 1024, "symmetry": "E (⊥ c)", "relative_intensity": 0, "raman_active": true, "kinetic_energy": "B 58%, F 42%", "motion": "stretches B–F antisymmetrically"}, {"frequency_cm-1": 1028, "symmetry": "A1 (∥ c)", "relative_intensity": 42, "raman_active": true, "kinetic_energy": "B 58%, F 42%", "motion": "stretches B–F antisymmetrically"}, {"frequency_cm-1": 1061, "symmetry": "A2", "relative_intensity": null, "raman_active": false, "kinetic_energy": "B 65%, F 35%", "motion": "stretches B–F antisymmetrically"}, {"frequency_cm-1": 1272, "symmetry": "E (⊥ c)", "relative_intensity": 6, "raman_active": true, "kinetic_energy": "B 75%, F 25%", "motion": "stretches B–F antisymmetrically"}, {"frequency_cm-1": 1273, "symmetry": "A1 (∥ c)", "relative_intensity": 0, "raman_active": true, "kinetic_energy": "B 74%, F 26%", "motion": "stretches B–F antisymmetrically"}, {"frequency_cm-1": 1288, "symmetry": "E (⊥ c)", "relative_intensity": 23, "raman_active": true, "kinetic_energy": "B 75%, F 25%", "motion": "stretches B–F antisymmetrically"}, {"frequency_cm-1": 1306, "symmetry": "A2", "relative_intensity": null, "raman_active": false, "kinetic_energy": "B 75%, F 25%", "motion": "stretches B–F antisymmetrically"}]}, "ground_state": {"method": "r²SCAN", "program": "dft", "energy_above_hull_meV_per_atom": 55, "magnetic_order": "ferromagnetic"}, "notes_on_the_results": {"notes": ["Those differ slightly, which adds to the error of any difference between the runs, and can by itself fail a check.", "The Born charges, as means over directions and each element's atoms, are 2.67 for Ag, 2.56 for B and −0.86 for F. A line's dipole needn't follow from the mean Born charges, since their principal values run from 2.31 to 3.40 for Ag, from 1.12 to 4.74 for B and from −2.99 to −0.06 for F.", "The lowest vibration at Γ, at 17i cm⁻¹, is too near zero to tell whether the crystal would distort.", "The remaining notes are on the crystal's structure and ground state.", "Without a U, the gap in r²SCAN of a compound with moments on an open d shell can be several times too narrow."]}, "run_times": {"this_property": ["r²SCAN finite-difference Γ-point phonons with their ground state (32 atoms, 108 k-points, spin-polarised): 30 min on 16 vCPUs (Intel Xeon).", "r²SCAN single point with Berry-phase polarisation, 33 runs (32 atoms, 5×5×5 k-mesh, spin-polarised): 45 s to 2.6 min each on 16 vCPUs, summing to 62 min.", "HSE06 single point (32 atoms, 25 k-points, spin-polarised): 2.3 min on 16 vCPUs (Intel Xeon).", "HSE06 DFPT permittivity and Born charges with their ground state (32 atoms, 25 k-points, further k-points of its own for the field's response, spin-polarised): 18 min on 32 vCPUs (Intel Xeon).", "r²SCAN finite-difference Γ-point phonons with their ground state (32 atoms, 432 k-points, spin-polarised): 4.4 h on 16 vCPUs (Intel Xeon).", "Together these used 106 vCPU-hours."]}}